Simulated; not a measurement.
{"material": "amorphous InGaZnO₄", "defect": "Nb in place of In", "method": "These results are calculated by density functional theory, in the hybrid HSE06 unless a key names another functional. The film is modelled by 6 periodic cells, with no surface, which were chosen from 8 for a low energy and a wide gap. First the learned potential PET-MAD-S 1.6 quenched them from the melt at about 60 K/ps, with springs to keep hot anions from pairing. r²SCAN then aged each by keeping whichever of over 100 local disturbances lowered it, and r²SCAN+rVV10 relaxed it to zero stress. Plain r²SCAN then relaxed its atoms once more. Each site is a random In atom of a cell. The film only relaxes about the defect, and isn't melted or annealed with it, so an impurity that was there during growth may be bonded otherwise. Our plane-wave PAW DFT code relaxed each charge at fixed volume and spin, first in r²SCAN (500 eV) from distorted starts and from the neighbouring charges' structures, and then in HSE06 (450 eV) from the best of those, at the k-point (¼, ¼, ¼), with Γ too for the band edges. Spin–orbit coupling and zero-point motion are left out. Charged cells have Kumagai and Oba's correction, and vertical levels that of Gake et al., both in our own code, with the film's dielectric constants from perturbation theory in r²SCAN, at Γ in one to three of its cells.", "known_error": "In our tests, mostly on vacancies, H and main-group guests in oxides and nitrides, a site's thermodynamic level in HSE06 moved by 0.05 eV in VASP at the same structures (root mean square), by 0.2 in a cell four times as large, and by 0.2 with 60% more starts, which moved a mean of six sites by 0.1. Most hardly moved, and a few by 1 eV or more. Those starts moved HSE06's vertical levels by 0.4 eV, and formation energies in both HSE06 and r²SCAN by 0.2, apart from two sites in Si₃N₄. Where we compared them, HSE06's gaps of such cells lay from about 1.5 eV under measured ones (SiO₂ and AlN) to about 1 over (Nb₂O₅), so whether a level near an edge is in a real film's gap isn't settled.", "check_against_measurements": "In HSE06, eleven vertical levels in amorphous oxides were 0.9 eV from measured absorption, photoemission and detrapping energies (root mean square), which misses our bar of 0.6, though an absorption also has the attraction that these leave out. The error in a change was 1.2 eV, against 2.1 for predicting none. HSE06's thermodynamic levels in two silicate glasses failed against redox potentials in melts: under 80% of pairs were in order, and changes were worse than predicting none. A melt compensates each charge and these cells don't, and the errors follow the defect's charge, by about 1 eV for each unit.", "definitions": "A level is the Fermi level at which two relaxed charges are equal in energy, whatever barrier lies between them. A vertical level keeps the atoms of its first charge, and has no attraction between electron and hole. Each method's edges are its own highest filled and lowest empty levels of the same cell with nothing added. They can be tail states, and they and the film's own traps can lie on the miscoordinated atoms that a fast quench leaves. U is the level at which a charge gains an electron less that at which it loses one. It is given only at sites where every carrier is on or beside the defect, and the spin on the Nb changes in both steps with no bond between anions made or broken, so its mean needn't be the difference of the mean levels. A carrier counts as spread if under about half of it lies in a sphere of 15 atoms' volume. So small a cell can't hold a shallow, hydrogen-like state. A state with no unpaired electron is spin-restricted. Each method has its own state of each charge, which is the lowest that it found, except that one with a spread carrier has to be 0.7 eV lower to count, and one with a carrier trapped elsewhere 0.5 eV. Charges that weren't tried can be lower, as the film itself can trap further carriers. A bond is any contact within 0.45 Å of the covalent radii's sum that no third atom bridges at over 80°. Formation energies have the Fermi level at the method's own valence edge, and exchange atoms with bcc Nb and tetragonal In. They leave out what the glass itself gained, where undoing the defect shows a gain. If the Nb held all the change, its formal valence would be the charge plus 3. An atom's spin or share is that in its Voronoi cell.", "charges_tried": ["+2", "+1", "0", "−1"], "site": "6 of 6", "place_angstrom": [9.42, 7.43, 0.89], "bonds_of_the_In_that_was_there_in_r2scan": "O at 2.06, O at 2.13, O at 2.17, O at 2.26, O at 2.29, O at 2.30 Å", "the_host_cells_atoms_by_number_of_bonds_in_r2scan": {"Ga": {"4": 10, "5": 4, "6": 1}, "In": {"5": 8, "6": 7}, "O": {"3": 29, "4": 31}, "Zn": {"3": 1, "4": 10, "5": 4}}, "structure_before_relaxing_made_from_the_r2scan_host": {"lattice_angstrom": [[10.852, 0.009, 0.116], [0.005, 11.096, 0.023], [0.115, 0.02, 10.898]], "positions_angstrom": {"Ga1": [1.98, 8.16, 0.97], "Ga2": [5.51, 4.21, 3.62], "Ga3": [10.78, 1.68, 2.45], "Ga4": [3.16, 4.22, 8.77], "Ga5": [2.85, 0.72, 4.8], "Ga6": [7.01, 8.14, 6.9], "Ga7": [9.15, 3.21, 10.74], "Ga8": [-0.01, 5.17, 2.72], "Ga9": [3.76, 7.09, 9.47], "Ga10": [5.55, 5.18, 7.57], "Ga11": [4.86, 7.73, 2.02], "Ga12": [4.9, 6.99, 5.09], "Ga13": [1.64, 10.48, 9.37], "Ga14": [3.97, 1.52, 7.95], "Ga15": [0.06, 2.41, 5.04], "In16": [0.74, 5.44, 10.12], "In17": [9.33, 0.13, 10.84], "In18": [3.83, 9.48, 6.91], "In19": [6.89, 8.58, 10.39], "In20": [1.81, 6.89, 6.87], "In21": [9.7, 8.4, 8.48], "In22": [0.25, 2.29, 8.01], "In23": [10.63, 9.72, 3.07], "In24": [7.03, 9.74, 2.78], "In25": [8.84, 0.07, 5.67], "In26": [7.78, 1.88, 2.81], "In27": [2.65, 11.22, 1.82], "In28": [6.36, 1.34, 10.68], "In29": [6.59, 5.05, 0.94], "O30": [7.24, 0.03, 4.24], "O31": [2.4, 2.44, 8.46], "O32": [6.36, 2.83, 1.26], "O33": [9.89, 6.07, 4.13], "O34": [5.69, 9.21, 1.35], "O35": [6.45, 10.56, 9.72], "O36": [4.61, 5.48, 9.2], "O37": [4.25, 0.77, 0.54], "O38": [7.52, 0.29, 1.38], "O39": [4.84, 8.38, 10.06], "O40": [3.23, 7.75, 5.34], "O41": [2.32, 6.85, 10.66], "O42": [8.4, 1.73, 9.76], "O43": [2.53, 4.11, 10.57], "O44": [-0.14, 0.96, 6.41], "O45": [4.26, 1.05, 6.19], "O46": [8.71, 8.5, 2.8], "O47": [10.74, 3.49, 9.83], "O48": [7.59, 7.55, 8.59], "O49": [2.96, 8.03, 8.11], "O50": [9.97, 6.67, 9.68], "O51": [7.92, 4.44, 10.33], "O52": [2.38, 10.36, 5.8], "O53": [7.41, 1.24, 6.77], "O54": [4.79, 6.08, 1.21], "O55": [9.07, 9.21, 10.45], "O56": [1.63, 5.49, 5.31], "O57": [1.62, 2.02, 1.53], "O58": [10.26, 9.62, 5.09], "O59": [10.41, 0.04, 1.59], "O60": [4.02, 0.57, 3.37], "O61": [1.85, 5.41, 2.53], "O62": [0.33, 8.14, 1.71], "O63": [2.05, 2.44, 4.96], "O64": [2.31, 9.88, 11.06], "O65": [9.35, 2.55, 1.52], "O66": [4.03, 3.65, 2.54], "O67": [5.84, 9.59, 6.77], "O68": [3.09, 8.12, 2.42], "O69": [3.36, 10.88, 8.65], "O70": [6.24, 2.58, 4.07], "O71": [5.53, 6.85, 6.8], "O72": [7.85, 7.39, 5.49], "O73": [10.42, 3.55, 6.54], "O74": [10.58, 7.14, 6.85], "O75": [5.79, 7.75, 3.66], "O76": [4.19, 3.95, 7.16], "O77": [1.3, 11.23, 3.43], "O78": [8.48, 9.68, 7.24], "O79": [10.24, 5.44, 1.14], "O80": [9.61, 1.44, 4.08], "O81": [7.25, 4.56, 7.67], "O82": [7.41, 6.98, 0.69], "O83": [0.5, 0.83, 9.68], "O84": [4.46, 5.23, 4.71], "O85": [0.61, 9.52, 8.22], "O86": [7.01, 5.08, 3.0], "O87": [1.76, 5.32, 8.25], "O88": [5.48, 2.07, 8.86], "O89": [0.21, 3.41, 3.37], "Zn90": [6.93, 10.81, 7.91], "Zn91": [4.45, 10.25, 10.31], "Zn92": [3.23, 5.01, 1.14], "Zn93": [7.74, 6.73, 3.68], "Zn94": [10.51, 5.32, 5.87], "Zn95": [1.59, 2.38, 10.54], "Zn96": [7.19, 2.69, 8.01], "Zn97": [9.67, 7.8, 5.23], "Zn98": [2.2, 3.36, 3.05], "Zn99": [2.99, 4.13, 5.66], "Zn100": [5.96, 1.13, 5.34], "Zn101": [0.63, 10.22, 6.4], "Zn102": [4.82, 1.91, 2.2], "Zn103": [8.26, 5.74, 8.96], "Zn104": [2.43, 6.71, 3.83], "Nb105": [9.42, 7.43, 0.89]}}, "gap_in_hse06_ev": 2.77, "gap_in_r2scan_ev": 1.54, "levels": [{"charges": "+2/+1", "above_valence_edge_in_hse06_ev": null, "below_conduction_edge_in_hse06_ev": null, "notes_on_hse06": ["Here there is no value, as a carrier is spread over the cell at charge +1."]}, {"charges": "+1/0", "above_valence_edge_in_hse06_ev": null, "below_conduction_edge_in_hse06_ev": null, "notes_on_hse06": ["Here there is no value, as a carrier is spread over the cell at charge +1."]}, {"charges": "0/−1", "above_valence_edge_in_hse06_ev": null, "below_conduction_edge_in_hse06_ev": null, "notes_on_hse06": ["Here there is no value, as a carrier is spread over the cell at charge −1."]}, {"charges": "+2/0", "above_valence_edge_in_hse06_ev": 2.89, "below_conduction_edge_in_hse06_ev": -0.12, "above_valence_edge_in_r2scan_ev": 1.91, "notes_on_hse06": ["Here it lies above the conduction edge, so charge 0 is at best metastable.", "Here a carrier lies mainly on the film's atoms beyond the defect's first neighbours at charge 0, in a trap that the film has anyway or that the defect made."]}], "states_in_hse06": [{"charge": "+2", "unpaired_electrons": 0, "lowest_of_the_charges_tried_at_fermi_levels": "throughout the gap", "formation_energy_in_r2scan_ev": -6.34, "correction_included_in_hse06_ev": 0.68, "bonds_of_the_added_Nb": "O at 1.88, O at 1.94, O at 1.98, O at 2.02, O at 2.05, O at 2.15 Å", "unpaired_electrons_tried_in_either_method": [0], "starts": {"HSE06": 1, "r²SCAN": 6}, "largest_force_ev_per_angstrom": 0.033, "relaxed_positions_of_atoms_that_moved_over_0.15_angstrom": {"Ga2": [5.53, 4.13, 3.81], "Ga3": [10.7, 1.83, 2.38], "Ga10": [5.32, 5.1, 7.13], "In18": [3.85, 9.63, 7.0], "O34": [5.81, 9.08, 1.33], "O36": [4.56, 5.47, 8.91], "O40": [3.2, 7.62, 5.22], "O46": [8.87, 8.61, 2.5], "O50": [10.34, 7.08, 10.05], "O54": [4.91, 6.07, 1.1], "O63": [1.97, 2.32, 4.92], "O65": [9.27, 2.73, 1.52], "O66": [4.04, 3.77, 2.71], "O76": [4.03, 3.66, 7.16], "O77": [1.45, 11.07, 3.39], "O79": [10.13, 5.72, 1.29], "O81": [7.02, 4.48, 7.4], "O82": [7.67, 6.96, 0.74], "O84": [4.82, 5.14, 5.15], "Zn93": [7.74, 6.4, 4.0], "Zn96": [7.0, 2.65, 7.8], "Zn99": [2.76, 3.95, 5.75], "Zn100": [5.89, 0.94, 5.27], "Zn103": [7.67, 5.62, 8.77]}}, {"charge": "+1", "unpaired_electrons": 1, "carriers": "some spread over the cell", "bonds_of_the_added_Nb": "O at 1.88, O at 1.93, O at 1.98, O at 2.02, O at 2.05, O at 2.15 Å", "atoms_with_most_spin": [{"atom": "In22", "spin": 0.04, "from_the_added_atom_angstrom": 6.6, "bonds": "O at 2.12, O at 2.13, O at 2.17, O at 2.21, O at 2.21 Å"}], "unpaired_electrons_tried_in_either_method": [1], "starts": {"HSE06": 2, "r²SCAN": 8}, "largest_force_ev_per_angstrom": 0.019, "relaxed_positions_of_atoms_that_moved_over_0.15_angstrom": {"Ga2": [5.53, 4.14, 3.81], "Ga3": [10.7, 1.83, 2.37], "Ga10": [5.33, 5.08, 7.14], "In18": [3.85, 9.62, 7.0], "O34": [5.8, 9.09, 1.34], "O36": [4.56, 5.46, 8.92], "O40": [3.2, 7.63, 5.24], "O46": [8.87, 8.61, 2.51], "O50": [10.35, 7.08, 10.06], "O54": [4.91, 6.08, 1.11], "O65": [9.27, 2.73, 1.51], "O66": [4.03, 3.77, 2.71], "O76": [4.03, 3.66, 7.16], "O77": [1.45, 11.08, 3.4], "O79": [10.11, 5.72, 1.3], "O81": [7.04, 4.46, 7.41], "O82": [7.67, 6.97, 0.75], "O84": [4.8, 5.13, 5.16], "Zn93": [7.73, 6.43, 3.98], "Zn96": [7.06, 2.63, 7.87], "Zn99": [2.78, 3.97, 5.74], "Zn100": [5.9, 0.95, 5.28], "Zn103": [7.71, 5.61, 8.75]}}, {"charge": "0", "unpaired_electrons": 0, "carriers": "some trapped elsewhere in the film", "formation_energy_in_r2scan_ev": -2.53, "bonds_of_the_added_Nb": "O at 1.87, O at 1.91, O at 1.92, O at 1.98, O at 2.19, O at 2.19 Å", "shortest_new_or_shortened_unbridged_contacts_between_the_films_cations": ["In23–Zn104 at 2.68 Å"], "trapped_pairs": [{"what": "a pair of electrons", "mainly_on": [{"atom": "In23", "share": 0.27, "from_the_added_atom_angstrom": 3.8, "bonds": "O at 2.10, O at 2.14, O at 2.17, Zn at 2.68 Å"}, {"atom": "Zn104", "share": 0.17, "from_the_added_atom_angstrom": 4.6, "bonds": "O at 1.98, O at 2.00, O at 2.12, In at 2.68 Å"}]}], "other_minima": [{"uncorrected_energy_over_this_in_hse06_ev": 0.6, "unpaired_electrons": 0, "carriers": "some spread over the cell"}], "unpaired_electrons_tried_in_either_method": [0, 2], "starts": {"HSE06": 2, "r²SCAN": 10}, "largest_force_ev_per_angstrom": 0.024, "relaxed_positions_of_atoms_that_moved_over_0.15_angstrom": {"Ga1": [1.95, 8.26, 0.74], "Ga3": [10.85, 1.51, 2.54], "Ga7": [9.16, 3.04, 10.74], "Ga8": [0.07, 5.25, 2.88], "Ga10": [5.48, 5.2, 7.43], "Ga12": [4.79, 6.92, 4.98], "In17": [9.44, -0.02, 11.04], "In23": [11.25, 9.54, 3.31], "In24": [7.17, 9.61, 2.82], "O33": [9.79, 6.0, 4.25], "O34": [5.97, 9.04, 1.31], "O42": [8.49, 1.51, 9.88], "O46": [8.62, 8.06, 2.46], "O51": [7.92, 4.27, 10.31], "O55": [8.99, 9.09, 10.49], "O59": [10.41, -0.2, 1.87], "O61": [1.78, 5.82, 2.51], "O62": [0.14, 8.21, 0.87], "O64": [2.33, 10.01, 10.97], "O65": [9.44, 2.4, 1.52], "O68": [3.16, 8.43, 2.12], "O72": [7.85, 7.72, 5.26], "O75": [5.69, 7.66, 3.58], "O77": [1.38, 11.44, 3.5], "O79": [10.1, 5.64, 1.31], "O82": [7.54, 6.77, 0.3], "O84": [4.63, 5.08, 4.91], "Zn92": [3.14, 5.13, 1.25], "Zn93": [7.76, 6.54, 3.77], "Zn96": [7.03, 2.74, 7.85], "Zn98": [2.23, 3.2, 3.06], "Zn103": [8.14, 5.72, 9.04], "Zn104": [2.05, 7.46, 3.63]}}, {"charge": "−1", "unpaired_electrons": 1, "carriers": "some spread over the cell", "bonds_of_the_added_Nb": "O at 1.87, O at 1.91, O at 1.92, O at 1.97, O at 2.18, O at 2.19 Å", "shortest_new_or_shortened_unbridged_contacts_between_the_films_cations": ["In23–Zn104 at 2.65 Å"], "atoms_with_most_spin": [{"atom": "In22", "spin": 0.05, "from_the_added_atom_angstrom": 6.4, "bonds": "O at 2.10, O at 2.13, O at 2.14, O at 2.24, O at 2.25 Å"}], "unpaired_electrons_tried_in_either_method": [1, 3], "starts": {"HSE06": 2, "r²SCAN": 16}, "largest_force_ev_per_angstrom": 0.015, "relaxed_positions_of_atoms_that_moved_over_0.15_angstrom": {"Ga1": [1.95, 8.26, 0.75], "Ga3": [10.85, 1.49, 2.54], "Ga7": [9.16, 3.06, 10.74], "Ga8": [0.09, 5.28, 2.9], "Ga12": [4.78, 6.91, 5.0], "In17": [9.45, 0.0, 11.02], "In23": [11.23, 9.52, 3.31], "In24": [7.22, 9.65, 2.79], "In27": [2.77, 11.13, 1.85], "O33": [9.79, 6.01, 4.26], "O34": [5.98, 9.05, 1.33], "O42": [8.48, 1.55, 9.85], "O46": [8.65, 8.08, 2.49], "O55": [8.99, 9.09, 10.5], "O59": [10.37, -0.22, 1.89], "O61": [1.78, 5.88, 2.51], "O62": [0.15, 8.21, 0.87], "O65": [9.45, 2.4, 1.52], "O68": [3.17, 8.48, 2.12], "O72": [7.86, 7.69, 5.29], "O75": [5.68, 7.65, 3.6], "O77": [1.39, 11.43, 3.5], "O79": [10.1, 5.65, 1.33], "O82": [7.54, 6.79, 0.33], "O84": [4.61, 5.07, 4.91], "Zn92": [3.13, 5.14, 1.27], "Zn93": [7.75, 6.55, 3.77], "Zn98": [2.23, 3.16, 3.05], "Zn104": [2.05, 7.51, 3.64]}}]}